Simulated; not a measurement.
{"formula": "Y2Mg2Ge3", "space_group": "C2/m", "property": "relaxed structure and formation energy", "method": {"name": "r²SCAN", "program": "dft", "known_error": "On alloys and other crystals with few anions or none in our tests, it missed measured formation enthalpies by 0.05 eV per atom and volumes by 1.5% on average. Its competing phases and elements may have used any of our builds. Put on one zero, their energies agreed within 0.13 meV per atom in nine of ten, but about one magnetic run in fifty ended in another state."}, "notes": ["A learned potential took the relaxation's first steps, and DFT finished it. No distortion of lower symmetry was looked for, except any that an order of spins or orbitals brings, so the crystal may be unstable against one.", "The hull is built from a list of measured and predicted phases of these elements, in the same method. Most of those were relaxed by a learned potential and then loosely by DFT, which in a few left the potential's cell as it was.", "In our tests the cohesive energies of 22 transition metals missed by 0.4 eV per atom on average, and a compound carries its elements' errors in proportion.", "The states at the Fermi level are averaged over about 0.1 eV.", "A label such as Y1 counts that element's sites, in the structure's order.", "The formation energy is relative to hcp Y (ferromagnetic in r²SCAN, unlike the real metal; the moments lower that metal by about 40 meV per Y atom), hcp Mg and diamond Ge.", "Our list of phases has no other structure of this formula, so none was compared."], "structure": {"cell": {"a": 15.373, "b": 4.303, "c": 12.019, "beta": 125.95}, "sites": [["Y", "4i", 0.1099, 0, 0.4529], ["Y", "4i", 0.2307, 0, 0.8298], ["Mg", "4i", 0.0891, 0, 0.1595], ["Mg", "4i", 0.45, 0, 0.174], ["Ge", "4i", 0.136, 0, 0.9815], ["Ge", "4i", 0.3344, 0, 0.6758], ["Ge", "4i", 0.4196, 0, 0.3797]], "relaxed_in": "r²SCAN", "before_relaxation": {"source": "a calculated one from the Alexandria database", "space_group": "C2/m", "cell": {"a": 15.313, "b": 4.354, "c": 12.054, "beta": 126.34}, "sites": [["Y", "4i", 0.1038, 0, 0.4486], ["Y", "4i", 0.2297, 0, 0.8266], ["Mg", "4i", 0.0911, 0, 0.1623], ["Mg", "4i", 0.4474, 0, 0.1737], ["Ge", "4i", 0.138, 0, 0.9824], ["Ge", "4i", 0.3327, 0, 0.671], ["Ge", "4i", 0.4149, 0, 0.3782]]}}, "values": {"formation_energy_eV_per_atom": -0.653, "energy_above_hull_meV_per_atom": 63, "cohesive_energy_eV_per_atom": 3.98, "band_gap_eV": 0.0, "states_at_fermi_level_per_eV_per_atom": 0.36, "unenhanced_sommerfeld_coefficient_mJ_per_K2_per_mol_of_atoms": 0.85, "density_g_per_cm3": 4.59, "volume_Å3_per_atom": 22.99, "magnetic_order": "none", "dimensions_of_bonding": 3, "is_polar": false, "nearest_neighbours_Å": {"Ge–Ge": 2.47, "Mg–Ge": 2.63, "Y–Ge": 2.87}, "neighbours": {"Y1": "7 Ge at 2.87 to 3.31 Å and 3 Mg (1 at 3.35 and 2 at 3.50 Å)", "Y2": "6 Ge at 2.92 to 3.08 Å and 5 Mg (2 at 3.45, 1 at 3.48 and 2 at 3.49 Å)", "Mg1": "4 Ge (1 at 2.63, 2 at 2.68 and 1 at 2.82 Å), 3 Mg (2 at 3.11 and 1 at 3.14 Å) and 3 Y (1 at 3.35 and 2 at 3.45 Å)", "Mg2": "4 Ge (2 at 2.64, 1 at 2.69 and 1 at 2.77 Å), 2 Mg at 3.11 Å and 5 Y (1 at 3.48, 2 at 3.49 and 2 at 3.50 Å)", "Ge1": "4 Mg (1 at 2.63, 2 at 2.64 and 1 at 2.82 Å) and 3 Y (2 at 2.92 and 1 at 2.93 Å)", "Ge2": "3 Mg (2 at 2.68 and 1 at 2.69 Å) and 4 Y (1 at 2.87, 2 at 3.05 and 1 at 3.07 Å)", "Ge3": "1 Ge at 2.47 Å, 1 Mg at 2.77 Å and 6 Y (2 at 3.08, 2 at 3.15 and 2 at 3.31 Å)"}, "shortest_distances_of_other_pairs_Å": {"Y–Y": 3.75}, "lowest_mixture_of_other_formulas": [{"formula": "Y2MgGe2", "space_group": "P4/mbm", "share_of_atoms": 0.476, "formation_energy_eV_per_atom": -0.88, "structure_is_from": "the Materials Project"}, {"formula": "Mg2Ge", "space_group": "Fm-3m", "share_of_atoms": 0.286, "formation_energy_eV_per_atom": -0.351, "structure_is_from": "the Materials Project"}, {"formula": "Y2Ge3", "space_group": "Fmmm", "share_of_atoms": 0.238, "formation_energy_eV_per_atom": -0.826, "structure_is_from": "our own calculations"}], "energy_above_that_mixture_meV_per_atom": 63}, "notes_on_the_results": {"notes": ["No moments survive from a start with parallel spins."]}, "run_times": {"relaxation_and_ground_state": ["The learned potential PET-MAD, first guess at the structure, which DFT may not use (14 atoms): 11 s on 4 vCPUs (AMD EPYC).", "r²SCAN single point, 2 runs (14 atoms): 28 s (36 k-points, spin-polarised) and 33 s (108 k-points, light settings) on 4 vCPUs (Intel Xeon).", "r²SCAN single point, 2 runs (14 atoms): 9 s (108 k-points, spin-polarised, light settings) and 10 s (300 k-points) on 16 vCPUs.", "r²SCAN relaxation (14 atoms, 120 k-points, 5 steps): 28 s on 16 vCPUs (Intel Xeon).", "r²SCAN single point with band energies (14 atoms, 144 k-points, bands at 218 k-points): 35 s on 16 vCPUs (Intel Xeon).", "Together these used 27 vCPU-minutes."]}}